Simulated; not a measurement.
{"formula": "MnB", "space_group": "Pnma", "property": "lattice thermal conductivity", "of": {"temperature_K": 300}, "method": {"name": "the phonons' Boltzmann equation with three-phonon, four-phonon and isotope scattering but none by electrons or spins, and wave-like tunnelling between branches, on forces from r²SCAN", "program": "The DFT code, phono3py 4.13 and FourPhonon 1.3, with our own scripts for the force constants", "known_error": "In our test on six metals, against the lattice's part in published calculations that have the electrons' scattering, three came within 15% and three were about 2 to 4 times too high, and four carbides and nitrides that we checked for their high values were 4 to 9 times too high."}, "notes": ["The conductivity is a mean over directions, for the perfect lattice as it is at 0 K, whether or not that survives to this temperature.", "The force constants were fitted to the forces in 140 randomly displaced supercells, without the long-range forces of Born charges, which need a gap.", "The forces are those of its ferromagnetic order at 0 K. Heat that the spins carry is left out, and so is their scattering of phonons.", "In r²SCAN the crystal has no gap, or one of under 0.1 eV. Heat that electrons carry, which is most of a good metal's, is left out, and so is their scattering of phonons. In our test, InAs, InSb and black phosphorus, whose calculated gaps are under 0.1 eV, came within 13% of their measured conductivities. Cu, TiC and θ-TaN came within 15% of the lattice's part in published calculations that have that scattering, but W was 4 times as high. Al was about 2 to 3.5 times as high as published even without it.", "The strongest bonds set the cubic forces' share, which says little of a loosely held atom.", "The carriers' medians are weighted by the heat that each mode carries, and that of the free path needn't be the product of the other two. These medians follow whichever modes still carry the heat, so more scattering can raise them.", "Branches are counted from the lowest at each wavevector.", "The phonons' mesh has 1,485 wavevectors, and a listed mode's share of the heat is that of all its equivalent wavevectors together. The modes nearest Γ also stand for the longer waves that the mesh misses, so their shares, and those of the lowest frequencies, depend on the mesh.", "The grains' walls are taken to scatter every phonon.", "The heat capacity and the diffusivity too are the vibrations' alone.", "The supercells' electrons are smeared by 0.2 eV, which weakens any anomaly that comes from the Fermi surface.", "Wavevectors q are in the reciprocal axes of the conventional cell.", "The remaining notes are on the crystal's structure and ground state.", "r²SCAN can give a metal moments that are too large, or that the real one lacks, and can choose the wrong order."], "structure": {"cell": {"a": 5.485, "b": 2.956, "c": 4.106}, "sites": [["Mn", "4c", 0.1749, 0.25, 0.1223], ["B", "4c", 0.0339, 0.25, 0.6162]], "relaxed_in": "r²SCAN", "starting_structure": "a measured one from the Crystallography Open Database"}, "values": {"conductivity_W_per_m_K": 77, "conductivity_by_axis_W_per_m_K": {"a": 63, "b": 91, "c": 76}, "isotopically_pure_conductivity_W_per_m_K": 77, "conductivity_in_100_nm_grains_W_per_m_K": 34, "lattice_thermal_diffusivity_mm2_per_s": 22, "isochoric_heat_capacity_MJ_per_m3_K": 3.47, "heat_carriers": {"median_free_path_nm": 150, "median_speed_km_per_s": 4.7, "median_lifetime_ps": 30, "percent_of_heat_capacity_that_carries_half_the_heat": 2.4}, "frequency_below_which_heat_is_carried_cm-1": {"50%": 157, "90%": 236}, "percent_of_heat_by_frequency_cm-1": {"0 to 100": 19, "100 to 150": 26, "150 to 200": 30, "200 to 250": 17, "250 to 300": 5, "over 300": 2}, "percent_of_heat_by_branch": {"1": 31, "2": 25, "3": 30, "4": 5, "5": 3, "6": 1, "7 to 24": 5}, "modes_that_carry_the_most_heat": [{"branch": 3, "at": "q = (0, 1/15, 0)", "equivalent_wavevectors": 2, "frequency_cm-1": 67, "speed_km_per_s": 8.8, "lifetime_ps": 120, "percent_of_heat": 2.0}, {"branch": 3, "at": "q = (1/9, 1/15, 1/11)", "equivalent_wavevectors": 8, "frequency_cm-1": 112, "speed_km_per_s": 8.6, "lifetime_ps": 35, "percent_of_heat": 1.6}, {"branch": 3, "at": "q = (1/9, 1/15, 2/11)", "equivalent_wavevectors": 8, "frequency_cm-1": 156, "speed_km_per_s": 7.9, "lifetime_ps": 47, "percent_of_heat": 1.5}, {"branch": 3, "at": "q = (0, 1/15, 1/11)", "equivalent_wavevectors": 4, "frequency_cm-1": 96, "speed_km_per_s": 8.8, "lifetime_ps": 52, "percent_of_heat": 1.5}, {"branch": 3, "at": "q = (1/9, 2/15, 1/11)", "equivalent_wavevectors": 8, "frequency_cm-1": 158, "speed_km_per_s": 7.8, "lifetime_ps": 39, "percent_of_heat": 1.2}, {"branch": 3, "at": "q = (1/9, 0, 0)", "equivalent_wavevectors": 2, "frequency_cm-1": 52, "speed_km_per_s": 7.7, "lifetime_ps": 99, "percent_of_heat": 1.1}, {"branch": 3, "at": "q = (1/9, 0, 1/11)", "equivalent_wavevectors": 4, "frequency_cm-1": 86, "speed_km_per_s": 8.4, "lifetime_ps": 44, "percent_of_heat": 1.1}, {"branch": 3, "at": "q = (2/9, 1/15, 1/11)", "equivalent_wavevectors": 8, "frequency_cm-1": 145, "speed_km_per_s": 7.8, "lifetime_ps": 34, "percent_of_heat": 1.1}], "heat_capacity_weighted_anharmonic_linewidth_percent_of_frequency": 0.45, "cubic_forces_at_classical_thermal_displacements_percent_of_harmonic": 13, "four_phonon_percent_of_heat_carrying_phonons_scattering": 2, "tunnelling_percent_of_conductivity": 0}, "measured": ["Measured: thermal conductivity 7.7 W/(m K).", "Measured: thermal conductivity 7.74 W/(m K)."], "ground_state": {"method": "r²SCAN", "program": "dft", "energy_above_hull_meV_per_atom": 0, "magnetic_order": "ferromagnetic"}, "notes_on_the_results": {"notes": ["The conductivity would be 2% higher without four-phonon scattering, and 3% lower in the relaxation-time approximation.", "Our own correction for the longest sound waves, which phono3py's mesh samples poorly, gives 7% of the conductivity.", "A separate calculation of its harmonic spectrum, by frozen waves, found no imaginary mode at its own wavevectors."]}, "run_times": {"this_property": ["Drawing of randomly displaced supercells: 2 s on 4 vCPUs (Intel Xeon).", "r²SCAN single point, 144 runs (spin-polarised): from 40 s (24 atoms, 72 k-points) to 5.8 min (40 atoms, 5×5×5 k-mesh) on 16 vCPUs, summing to 4.3 h.", "phono3py and FourPhonon, phonon Boltzmann transport with three-phonon scattering and randomly sampled four-phonon processes, after a fit of force constants to given forces (8 atoms, 1,485 three-phonon q-points): 4.1 min on 16 vCPUs (Intel Xeon).", "Together these used 70 vCPU-hours."]}}